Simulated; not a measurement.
{"formula": "Fe6Ga", "space_group": "R-3m", "property": "electric field gradients and quadrupole couplings", "method": {"name": "r²SCAN", "program": "dft", "known_error": "In our tests on 74 crystals, none a known magnet or with a U, 83 quadrupole couplings lay typically 10% from the measured ones, but small ones can be far off, and in four salts with nearly degenerate d orbitals Fe's Mössbauer splittings were mostly 1.6 to 3 times too large."}, "notes": ["The gradients are those of the magnetic state, whose order, uneven filling of the orbitals or slight distortion can give a site a gradient or an asymmetry that the structure's symmetry forbids.", "The remaining notes are on the crystal's structure and ground state.", "r²SCAN puts the magnetic metals Cr, Fe and Co too low in energy beside many of their compounds, so one that has been made can seem unstable, most of all where that element is among its competing phases.", "r²SCAN can give a metal moments that are too large, or that the real one lacks, and can choose the wrong order."], "caution": "Some of these results are doubtful; see the notes after them.", "values": {"sites": null}, "structure": {"cell": {"a": 4.074, "c": 17.418}, "sites": [["Fe", "6c", 0, 0, 0.1444], ["Fe", "6c", 0, 0, 0.2828], ["Fe", "6c", 0, 0, 0.4275], ["Ga", "3a", 0, 0, 0]], "relaxed_in": "r²SCAN", "starting_structure": "a calculated one from the Alexandria database"}, "ground_state": {"method": "r²SCAN", "program": "dft", "energy_above_hull_meV_per_atom": 5, "magnetic_order": "ferromagnetic"}, "notes_on_the_results": {"notes": ["The gradients are for atoms at rest. Vzz is the tensor's principal value of largest size, in 10²¹ V/m², and η its asymmetry. C_Q is the size of eQVzz/h, for ⁶⁹Ga, which has spin 3/2 and Q = +171 mb (Stone, IAEA, INDC(NDS)-0833, 2021). A site's number counts its element's sites in the structure's order. None is given as a value, since a gradient at Ga didn't settle.", "The gradient at Ga didn't settle, since its Vzz of about +0.11 changes by 0.05 on a coarser mesh of k-points.", "Vzz at other sites: Fe1 +2.21, Fe2 −3.21, Fe3 +1.01.", "At another element's site that isn't called unsure, a coarser mesh of k-points may change the gradient by up to a quarter, or by 0.04 × 10²¹ V/m² where it is small."]}, "run_times": {"this_property": ["r²SCAN single point with electric field gradients, 2 runs (7 atoms, spin-polarised): 48 s (2,560 k-points) and 65 s (5,324 k-points) on 16 vCPUs (AMD EPYC)."]}}